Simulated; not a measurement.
{"formula": "Sc6Co5Ni", "space_group": "Cmmm", "property": "magnetic moments under pressure", "method": {"name": "r²SCAN, from cells of slightly less and more volume with the shape and atoms relaxed, at 0 K", "program": "dft", "known_error": "In our tests of r²SCAN on three strongly magnetic metals, the net moment's fall with pressure was within 12% of the measured one in two of them, but three times too small in YFe₂, and in 29 crystals whose d ln m/d ln V was 1 or more, another meta-GGA found no magnetic order in half, and typically differed by a factor of two in the rest."}, "notes": ["The remaining notes are on the crystal's structure and ground state.", "r²SCAN can give a metal moments that are too large, or that the real one lacks, and can choose the wrong order."], "values": {"log_moment_slope_with_log_volume": 1.94, "hydrostatic_bulk_modulus_GPa": 102}, "structure": {"cell": {"a": 4.451, "b": 13.348, "c": 6.29}, "sites": [["Sc", "4k", 0, 0, 0.2465], ["Sc", "8n", 0, 0.3318, 0.2483], ["Co", "2b", 0.5, 0, 0], ["Co", "4i", 0, 0.166, 0], ["Co", "4j", 0, 0.1662, 0.5], ["Ni", "2c", 0.5, 0, 0.5]], "relaxed_in": "r²SCAN", "starting_structure": "a calculated one from the Alexandria database"}, "ground_state": {"method": "r²SCAN", "program": "dft", "energy_above_hull_meV_per_atom": 0, "magnetic_order": "ferromagnetic"}, "notes_on_the_results": {"notes": ["With 2% less and more volume (steps of 0.02 in ln V), and the shape and atoms relaxed, in the same magnetic order, the pressure changes by +2.12 and −1.95 GPa, which is a bulk modulus of 102 GPa. Each 1% of volume changes a by 0.33%, b by 0.33% and c by 0.33%.", "The integral of the spin density's size, which is 0.97 μB per atom, changes by −3.90% when squeezed and by +3.84% when stretched, so d ln m/d ln V is 1.94. The net moment changes by +0.027 and −0.030 μB per formula unit."]}, "run_times": {"this_property": ["r²SCAN relaxation in a fixed cell, 8 runs (12 atoms, 480 k-points, spin-polarised): from 18 s (1 step) to 2.0 min (3 steps) on 16 vCPUs, summing to 8.1 min."]}}